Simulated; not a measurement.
{"formula": "Ba2NpMoO6", "space_group": "C2/m", "property": "band gap", "method": {"name": "HSE06, without phonons or spin–orbit coupling", "program": "dft", "known_error": "We have no test on such magnets, and in our tests on four magnetic dioxides of actinides HSE06 missed the measured gap by 0.3 eV on average."}, "notes": ["Whether the gap is direct is judged in the zone of the magnetic cell, which is twice as large as the crystal's primitive cell and folds its bands.", "Spin–orbit coupling, which is left out, splits a partly filled f shell, and may change this gap markedly.", "An atomic sphere holds only a third to three quarters of a 4d or 5d ion's spin.", "The remaining notes are on the crystal's structure and ground state.", "A partly filled 5f shell has several states in r²SCAN, and a calculation can end in one that is up to 0.1 eV per atom above the lowest, with another gap and another ranking of the magnetic orders.", "The ground state's moments on neptunium are the spins alone, without the orbital moments that spin–orbit coupling brings. The real moments on neptunium, and their order, may be quite different, or they may vanish.", "r²SCAN puts the filled 5f levels of neptunium too high and the empty ones too low, so the real gap may be much wider than r²SCAN's, as it was by 1.5 to 2 eV in our tests of three dioxides.", "r²SCAN+U can choose the wrong magnetic order, or give one to a crystal that really has none."], "caution": "Some of these results are doubtful; see the notes after them.", "structure": {"cell": {"a": 10.33, "b": 5.995, "c": 6.037, "beta": 125.33}, "sites": [["Ba", "4i", 0.2491, 0, 0.7466], ["Np", "2a", 0, 0, 0], ["Mo", "2d", 0, 0.5, 0.5], ["O", "4i", 0.2505, 0, 0.2148], ["O", "8j", 0.0196, 0.2513, 0.2714]], "relaxed_in": "r²SCAN+U (U = 2.7 eV on Mo)", "starting_structure": "a calculated one from the Alexandria database"}, "values": {"band_gap_eV": 1.33, "gap_type": "indirect", "least_direct_gap_eV": 1.52, "band_gap_with_spin_orbit_eV": null, "sizes_of_the_largest_moments_within_atomic_spheres_μB": {"Np": 1.8, "Mo": 1.62}}, "ground_state": {"method": "r²SCAN+U", "program": "dft", "energy_above_hull_meV_per_atom": 0, "band_gap_eV": 0.91, "band_gap_with_spin_orbit_eV": 0.74, "magnetic_order": "antiferromagnetic"}, "notes_on_the_results": {"notes": ["HSE06 can hold up moments and open a false gap in a compound of a 4d or 5d metal that is really a metal, as many ruthenates and molybdates are.", "HSE06 with spin–orbit coupling isn't set up here for magnets. The change that the coupling makes in r²SCAN+U would leave a gap of 1.16 eV, but what it does to this partly filled shell there needn't hold in HSE06."]}, "run_times": {"this_property": ["HSE06 single point with band energies, 2 runs (20 atoms, 24 k-points, bands at 6 k-points, spin-polarised): 11 min each on 16 vCPUs (AMD EPYC).", "PBEsol+U single point, 2 runs (20 atoms, 8 k-points, spin-polarised): 19 to 21 s each on 4 vCPUs (AMD EPYC).", "PBEsol+U search for the lowest filling of the orbitals (20 atoms, 8 k-points, spin-polarised, light settings): 2.9 min on 4 vCPUs (AMD EPYC).", "Together these used 6.1 vCPU-hours."]}}